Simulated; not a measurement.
{"formula": "Sr2SnTe3", "space_group": "Immm", "property": "electric field gradients and quadrupole couplings", "method": {"name": "r²SCAN+rVV10", "program": "dft", "known_error": "In our tests on 74 crystals, 83 quadrupole couplings of various elements lay typically 10% from the measured ones, and within 25% four times in five, though small ones can be far off."}, "notes": ["The gradients are for atoms at rest. Vzz is the tensor's principal value of largest size. A coupling is the size of eQVzz/h, for the isotope's tabulated quadrupole moment Q (Stone, IAEA, INDC(NDS)-0833, 2021). A site's number counts its element's sites in the structure's order.", "Spin–orbit coupling is left out, which can move the gradients at and beside Sn and Te. In our tests it moved some heavy elements' by next to nothing, and Bi's in Bi₂Se₃ by over half.", "The remaining notes are on the crystal's structure and ground state.", "The gap in r²SCAN+rVV10 is typically 20 to 30% too narrow, by our tests."], "values": {"sites": {"Sr": {"Vzz_1e21_V_per_m2": -0.89, "asymmetry": 0.39, "Vzz_axis": "along b (towards a neighbouring Te)", "isotope": "87Sr", "quadrupole_coupling_size_MHz": 6.59, "highest_NQR_line_MHz": 1.09}, "Sn": {"Vzz_1e21_V_per_m2": 1.03, "asymmetry": 0.6}, "Te1": {"Vzz_1e21_V_per_m2": 28.5, "asymmetry": 0.07}, "Te2": {"Vzz_1e21_V_per_m2": -13.7, "asymmetry": 0.04}}}, "structure": {"cell": {"a": 4.647, "b": 6.563, "c": 13.991}, "sites": [["Sr", "4i", 0, 0, 0.333], ["Sn", "2a", 0, 0, 0], ["Te", "2d", 0.5, 0, 0.5], ["Te", "4j", 0.5, 0, 0.1608]], "relaxed_in": "r²SCAN+rVV10", "starting_structure": "a calculated one from the Alexandria database"}, "ground_state": {"method": "r²SCAN+rVV10", "program": "dft", "energy_above_hull_meV_per_atom": 38, "magnetic_order": "none"}, "run_times": {"this_property": ["r²SCAN+rVV10 single point with electric field gradients (6 atoms, 200 k-points): 16 s on 4 vCPUs (AMD EPYC)."]}}